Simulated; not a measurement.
{"formula": "BaS2O7", "space_group": "P-1", "property": "band gap under pressure", "method": {"name": "r²SCAN, from cells of slightly less and more volume with the shape and atoms relaxed, at 0 K", "program": "dft", "known_error": "In our tests of r²SCAN on nine mostly stiff crystals without moments, the gap's dE/d ln V was on average 1.0 eV from the measured one and its dE/dP 7 meV per GPa, though a soft crystal's error per GPa can be many times that."}, "notes": ["The remaining notes are on the crystal's structure and ground state.", "The gap in r²SCAN is typically 20 to 30% too narrow, by our tests."], "caution": "Some of these results are doubtful; see the notes after them.", "structure": {"cell": {"a": 5.202, "b": 8.038, "c": 10.257, "alpha": 99.65, "beta": 103.44, "gamma": 108.95}, "sites": [["Ba", "1a", 0, 0, 0], ["Ba", "1h", 0.5, 0.5, 0.5], ["S", "2i", -0.007, 0.6942, 0.2783], ["S", "2i", 0.1703, 0.6917, 0.7803], ["O", "2i", 0.0018, 0.8039, 0.18], ["O", "2i", 0.195, 0.2939, 0.6408], ["O", "2i", -0.1075, 0.7036, 0.7744], ["O", "2i", 0.1736, 0.5161, 0.8345], ["O", "2i", 0.2658, 0.6976, 0.3536], ["O", "2i", 0.2116, 0.6646, 0.6448], ["O", "2i", 0.3993, 0.8399, 0.8903]], "relaxed_in": "r²SCAN", "starting_structure": "a guess, made by putting other elements into another crystal's structure, and relaxing or resizing it with learned potentials"}, "values": {"gap_slope_with_pressure_meV_per_GPa": null, "gap_slope_with_log_volume_eV": null, "least_direct_gap_slope_with_log_volume_eV": null, "hydrostatic_bulk_modulus_GPa": null}, "ground_state": {"method": "r²SCAN", "program": "dft", "energy_above_hull_meV_per_atom": 14, "band_gap_eV": 5.94, "magnetic_order": "none"}, "notes_on_the_results": {"notes": ["Under pressure the cell's shape doesn't follow smoothly, so the numbers that follow may be far off, and don't count as results. With 2% less and more volume (steps of 0.02 in ln V), and the shape and atoms relaxed, the pressure changes by +0.09 and −0.31 GPa, which is a bulk modulus of 9.9 GPa. Each 1% of volume changes a by 0.23%, b by 0.74% and c by −0.22%, and the angles too. The r²SCAN gap changes by −12 meV when squeezed and by −18 meV when stretched. Those make no single slope. The squeezed side alone gives a dE/d ln V of 0.59 eV and the stretched side −0.91, and neither counts as a result. The least direct gap changes by −12 meV when squeezed and by −18 meV when stretched. Those make no single slope. The squeezed side alone gives a dE/d ln V of 0.59 eV and the stretched side −0.91, and neither counts as a result.", "The remaining notes are on the crystal's structure and ground state.", "The crystal's relaxation moved far from the starting structure."]}, "run_times": {"this_property": ["r²SCAN relaxation in a fixed cell, 11 runs (20 atoms, 120 k-points): from 25 s (4 steps) to 69 s (10 steps) on 16 vCPUs (AMD EPYC), summing to 9.3 min.", "r²SCAN single point with band energies, 3 runs (20 atoms, 30 k-points, bands at 67 k-points): 11 to 12 s each on 16 vCPUs (AMD EPYC), summing to 34 s.", "Together these used 2.6 vCPU-hours."]}}